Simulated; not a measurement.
{"formula": "SrSiO3", "space_group": "P-1", "property": "infrared spectrum", "method": {"name": "r²SCAN, from the harmonic vibrations at Γ and the Born charges", "program": "dft", "known_error": "In our tests of r²SCAN on 200 measured infrared and Raman lines of 41 crystals, half of the frequencies were within 1.6% and nine in ten within 7%, soft ones worst, but no intensity was compared with a measurement."}, "notes": ["By symmetry, the optical modes are 45Ag, seen in Raman spectra alone; and 42Au, seen in infrared spectra alone.", "The lines are at their harmonic, transverse frequencies. Stability away from Γ wasn't calculated. Only some are described one by one, mostly the strongest. Intensities are areas, averaged over directions and for a mole of the formula as it's written. A relative one has the largest as 100, and is null where symmetry forbids the line. Only the main shares of the kinetic energy are given. A line with no motion named may still stretch bonds.", "The remaining notes are on the crystal's structure and ground state.", "A real form can lie above another if it is made at high pressure or temperature. DFT can also misrank two forms, as r²SCAN puts rutile above anatase, and hcp Co above bcc.", "The gap in r²SCAN is typically 20 to 30% too narrow, by our tests."], "caution": "Some of these results are doubtful; see the notes after them.", "structure": {"cell": {"a": 6.944, "b": 6.957, "c": 9.706, "alpha": 69.55, "beta": 83.26, "gamma": 75.48}, "sites": [["Sr", "2i", 0.0788, 0.4124, 0.3374], ["Sr", "2i", 0.2401, 0.2511, 0.9976], ["Sr", "2i", 0.4129, 0.7704, 0.3489], ["Si", "2i", 0.0444, 0.018, 0.7045], ["Si", "2i", 0.2692, 0.7698, 0.9787], ["Si", "2i", 0.3849, 0.6636, 0.7071], ["O", "2i", 0.032, 0.7413, 0.3943], ["O", "2i", 0.1336, 0.6035, 0.0555], ["O", "2i", 0.1364, 0.1009, 0.2611], ["O", "2i", 0.1372, 0.9938, 0.8621], ["O", "2i", 0.2342, 0.894, 0.6222], ["O", "2i", 0.2732, 0.4757, 0.7377], ["O", "2i", 0.3823, 0.8372, 0.0824], ["O", "2i", 0.4254, 0.3718, 0.4003], ["O", "2i", 0.4403, 0.6866, 0.8613]], "relaxed_in": "r²SCAN", "starting_structure": "a calculated one from the Materials Project"}, "values": {"infrared_active_lines": 42, "strongest_line_cm-1": 944, "its_intensity_km_per_mol": 440, "total_intensity_km_per_mol": 3001, "highest_polar_longitudinal_frequency_cm-1": 1085, "lines": [{"frequency_cm-1": 56, "symmetry": "Au", "relative_intensity": 0, "raman_active": false, "kinetic_energy": "Sr 76%, O 19%"}, {"frequency_cm-1": 480, "symmetry": "Au", "relative_intensity": 21, "raman_active": false, "kinetic_energy": "O 77%, Si 22%", "motion": "bends Si₃O₉ groups"}, {"frequency_cm-1": 684, "symmetry": "Au", "relative_intensity": 39, "raman_active": false, "kinetic_energy": "Si 53%, O 47%", "motion": "stretches Si–O"}, {"frequency_cm-1": 724, "symmetry": "Au", "relative_intensity": 38, "raman_active": false, "kinetic_energy": "Si 52%, O 48%", "motion": "stretches Si–O"}, {"frequency_cm-1": 938, "symmetry": "Au", "relative_intensity": 62, "raman_active": false, "kinetic_energy": "O 62%, Si 38%", "motion": "stretches Si–O"}, {"frequency_cm-1": 944, "symmetry": "Au", "relative_intensity": 100, "raman_active": false, "kinetic_energy": "O 64%, Si 36%", "motion": "stretches Si–O"}, {"frequency_cm-1": 963, "symmetry": "Au", "relative_intensity": 82, "raman_active": false, "kinetic_energy": "O 59%, Si 41%", "motion": "stretches Si–O"}, {"frequency_cm-1": 984, "symmetry": "Au", "relative_intensity": 32, "raman_active": false, "kinetic_energy": "O 55%, Si 45%", "motion": "stretches Si–O antisymmetrically"}, {"frequency_cm-1": 1022, "symmetry": "Au", "relative_intensity": 64, "raman_active": false, "kinetic_energy": "O 53%, Si 47%", "motion": "stretches Si–O antisymmetrically"}, {"frequency_cm-1": 1037, "symmetry": "Ag", "relative_intensity": null, "raman_active": true, "kinetic_energy": "O 52%, Si 47%", "motion": "stretches Si–O antisymmetrically"}], "all_absorbing_lines_cm-1": [56, 100, 109, 120, 128, 141, 154, 159, 175, 178, 187, 202, 213, 239, 249, 288, 295, 316, 342, 353, 378, 382, 395, 455, 459, 471, 480, 483, 495, 572, 642, 684, 724, 855, 919, 924, 938, 944, 963, 984, 1004, 1022], "their_relative_intensities": [1, 1, 2, 0, 9, 3, 13, 12, 16, 9, 2, 1, 7, 7, 17, 4, 5, 2, 11, 1, 2, 9, 10, 12, 14, 8, 21, 13, 5, 1, 8, 39, 38, 0, 6, 14, 62, 100, 82, 32, 18, 64]}, "ground_state": {"method": "r²SCAN", "program": "dft", "energy_above_hull_meV_per_atom": 16, "magnetic_order": "none"}, "notes_on_the_results": {"notes": ["The second strongest line, at 963 cm⁻¹, is 82% as strong as the strongest, so a small error could make them change places.", "The Born charges, as means over directions and each element's atoms, are 2.46 for Sr, 2.94 for Si and −1.80 for O.", "The remaining notes are on the crystal's structure and ground state.", "The crystal lies 16 meV per atom above another structure of this formula, a measured one (COD 2006166) in space group C2/c."]}, "run_times": {"this_property": ["r²SCAN DFPT Γ-point phonons, permittivity and Born charges with their ground state (30 atoms, 24 k-points): 13 min on 16 vCPUs (AMD EPYC)."]}}